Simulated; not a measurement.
{"formula": "Zr3RuCu2", "space_group": "P4/mmm", "property": "Mössbauer parameters", "of": {"nucleus": "99Ru"}, "method": {"name": "r²SCAN", "program": "dft", "known_error": "In our tests its isomer shifts missed 11 measured ones by 0.06 mm/s on average, of a range of 1.9."}, "notes": ["The parameters are for atoms at rest. Velocities are for the γ ray of 89.4 keV. The coupling is eQVzz, for the excited level's tabulated quadrupole moment Q of +231 mb (Stone, IAEA, INDC(NDS)-0833, 2021).", "The hyperfine field rests on the calculated magnetic order, leaves out its orbital and dipolar parts, which can be as large, and isn't given as a value. In our tests on two oxides, with parallel spins, it was 0.9 and 2.9 times the measured one.", "The isomer shift is against Ru metal, from the density at the nucleus by a straight line that is fitted to the measured shifts of 11 sites. Four of those are complex ions, which we calculated in salts of our own choice. We haven't compared this nucleus's calculated couplings with measured ones.", "The gradients are those of the magnetic state, whose order, uneven filling of the orbitals or slight distortion can give a site a gradient or an asymmetry that the structure's symmetry forbids.", "The remaining notes are on the crystal's structure and ground state.", "r²SCAN can give a metal moments that are too large, or that the real one lacks, and can choose the wrong order."], "caution": "The crystal's structure or ground state is in some doubt; see the notes after the results.", "structure": {"cell": {"a": 3.27, "c": 9.728}, "sites": [["Zr", "1a", 0, 0, 0], ["Zr", "2g", 0, 0, 0.3333], ["Ru", "1d", 0.5, 0.5, 0.5], ["Cu", "2h", 0.5, 0.5, 0.1727]], "relaxed_in": "r²SCAN", "starting_structure": "a calculated one from the Alexandria database"}, "values": {"sites": {"Ru": {"isomer_shift_mm_per_s": -0.01, "quadrupole_coupling_mm_per_s": -0.13, "Vzz_1e21_V_per_m2": -1.62, "asymmetry": 0, "Vzz_axis": "along c", "contact_hyperfine_field_T": null}}}, "ground_state": {"method": "r²SCAN", "program": "dft", "energy_above_hull_meV_per_atom": 47, "magnetic_order": "ferromagnetic", "kind_of_order_is_decided_in_this_method": false}, "notes_on_the_results": {"notes": ["At Ru the calculation gives a contact hyperfine field of +4.1 T, counted as positive along the crystal's net spin moment.", "By Löwdin's projections, Ru's d orbitals hold 7.43 electrons, and dxy + dx²−y² − (dxz + dyz)/2 − dz² is −0.01, with z along the axis of Vzz. These counts move charge from anions to cations, so they compare only between sites with like neighbours, and to about 0.03 electron. A positive imbalance makes Vzz more positive, but uneven p orbitals, which aren't counted, often outweigh it.", "The remaining notes are on the crystal's structure and ground state.", "The magnetic order is undecided, since the lowest states are too close to rank with confidence."]}, "run_times": {"this_property": ["r²SCAN single point with electric field gradients, 2 runs (6 atoms, spin-polarised): 27 s (1,800 k-points) and 79 s (3,888 k-points) on 16 vCPUs (Intel Xeon).", "r²SCAN single point (6 atoms, 968 k-points, spin-polarised): 89 s on 4 vCPUs (Intel Xeon).", "Together these used 34 vCPU-minutes."]}}